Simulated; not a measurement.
{"formula": "K3NaSe4", "space_group": "Immm", "property": "relaxed structure and formation energy", "method": {"name": "r²SCAN+rVV10", "program": "dft"}, "notes": ["A learned potential took the relaxation's first steps, and DFT finished it. No distortion of lower symmetry was looked for, except any that an order of spins or orbitals brings, so the crystal may be unstable against one.", "The hull is built from a list of measured and predicted phases of these elements, in the same method. Most of those were relaxed by a learned potential and then loosely by DFT, which in a few left the potential's cell as it was.", "A label such as K1 counts that element's sites, in the structure's order.", "The formation energy is relative to bcc K, bcc Na and trigonal Se.", "Our list of phases has no other structure of this formula, so none was compared."], "caution": "Some of these results are doubtful; see the notes after them.", "structure": {"cell": {"a": 4.853, "b": 5.939, "c": 17.832}, "sites": [["K", "2a", 0, 0, 0], ["K", "4j", 0.5, 0, 0.2966], ["Na", "2c", 0.5, 0.5, 0], ["Se", "8l", 0, 0.2982, 0.3758]], "relaxed_in": "r²SCAN+rVV10", "before_relaxation": {"source": "a calculated one from the Alexandria database", "space_group": "Immm", "cell": {"a": 5.004, "b": 5.994, "c": 18.13}, "sites": [["K", "2a", 0, 0, 0], ["K", "4j", 0.5, 0, 0.2975], ["Na", "2c", 0.5, 0.5, 0], ["Se", "8l", 0, 0.2977, 0.3754]]}}, "values": {"formation_energy_eV_per_atom": -1.031, "energy_above_hull_meV_per_atom": 61, "cohesive_energy_eV_per_atom": 2.87, "band_gap_eV": 0.63, "gap_is_direct": false, "least_direct_gap_eV": 1.06, "density_g_per_cm3": 2.95, "volume_Å3_per_atom": 32.12, "magnetic_order": "none", "dimensions_of_bonding": 3, "is_polar": false, "nearest_neighbours_Å": {"Se–Se": 2.4, "Na–Se": 2.84, "K–Se": 3.3}, "neighbours": {"K1": "8 Se at 3.50 Å", "K2": "6 Se (2 at 3.30 and 4 at 3.32 Å)", "Na": "4 Se at 2.84 Å [NaSe₄ square, angles 77 to 103°]", "Se": "1 Se at 2.40 Å, 1 Na at 2.84 Å and 5 K (1 at 3.30, 2 at 3.32 and 2 at 3.50 Å)"}, "shortest_distances_of_other_pairs_Å": {"K–Na": 3.83}, "lowest_mixture_of_other_formulas": [{"formula": "K2Se3", "space_group": "Cmc2_1", "share_of_atoms": 0.625, "formation_energy_eV_per_atom": -0.957, "structure_is_from": "the Materials Project"}, {"formula": "KNaSe", "space_group": "Pnma", "share_of_atoms": 0.375, "formation_energy_eV_per_atom": -1.317, "structure_is_from": "the Materials Project"}], "energy_above_that_mixture_meV_per_atom": 61}, "notes_on_the_results": {"notes": ["With a gap as narrow as this crystal's, r²SCAN+rVV10 can put the wrong valley lowest, as it does in Ge.", "The relaxed crystal is itself among the listed phases, one from Alexandria.", "No moments survive from a start with parallel spins.", "The band gap is indirect, from Γ to a point near k = (0, 0.5, 0). The least direct gap lies at a point near k = (0, 0.5, 0). Here k is in the reciprocal axes of the conventional cell.", "At its size, the gap in r²SCAN+rVV10 is typically 20 to 40% too narrow, by our tests, and can be under half the real one."], "on_the_method": {"known_error": "On compounds with a large volume per atom in our tests, it missed measured formation enthalpies by 0.06 eV per atom and volumes by 1.7% on average. Its competing phases and elements may have used any of our builds. Put on one zero, their energies agreed within 0.13 meV per atom in nine of ten, but about one magnetic run in fifty ended in another state."}}, "run_times": {"relaxation_and_ground_state": ["The learned potential PET-MAD, first guess at the structure, which DFT may not use (8 atoms): 10 s on 4 vCPUs (AMD EPYC).", "r²SCAN+rVV10 single point, 2 runs (8 atoms): 9 s (36 k-points, spin-polarised) and 12 s (200 k-points) on 4 vCPUs (Intel Xeon 6975P-C).", "r²SCAN+rVV10 relaxation (8 atoms, 72 k-points, 5 steps): 13 s on 4 vCPUs (Intel Xeon 6975P-C).", "r²SCAN+rVV10 single point with band energies, 3 runs (8 atoms, 120 k-points): from 7 s (bands at 19 k-points) to 16 s (bands at 109 k-points) on 4 vCPUs, summing to 31 s.", "Together these used 5.0 vCPU-minutes."]}}